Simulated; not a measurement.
{"series": "recombinative desorption, as the cover of the other sites changes (reaction: CH₃* + H* → CH₄(g); crystal: Ge; face: (001)-2×1; at neighbouring atoms of two dimers in one row (Ge–CH₃ and Ge–H))", "what_changes": "the cover of the other sites", "about": "These values are gathered from the members' own records, and the series may have further members that aren't given here. A pair of members is compared in the methods that have both. The methods disagree on it if two put it in opposite orders, each by more than any stated margin, and it's otherwise too close to tell if one is within that margin. Signs are counted likewise. A percentage is null where the mean size is within the margin. Agreement between methods doesn't show that they're right.", "quantities": [{"quantity": "the barrier from the lowest earlier minimum on the surface to the saddle, in eV", "methods_and_checks": [{"for": ["H"], "about": "Plane-wave PAW DFT on slabs in the DFT code, with no zero-point terms. A learned potential proposed the structures, r²SCAN+rVV10 converged them, and any other method is a single point on those. This sort of step missed our check against measurements. Against 6 measured barriers to the desorption of H₂ from Si, Ge and diamond, and of HCl and HBr from Ge, with zero-point terms added and the lowest of our mechanisms for each, r²SCAN+rVV10 was off by 0.33 eV on average (15% of their mean size), and too high in 4. On the same structures the error was 0.34 eV (15%) in HSE06-D3(BJ), 0.43 eV (19%) in rev-vdW-DF2, 0.49 eV (21%) in RPBE. Of 8 differences over 0.3 eV between those cases, r²SCAN+rVV10 had the right sign in 8, and was off by 0.63 eV (39%) on average. Most of the references rest on desorption peaks with an assumed prefactor, and are uncertain by about 15%. The largest misses, on diamond, are each for one mechanism. RPBE has no dispersion term, so can put a state that dispersion binds, as it does a large adsorbed molecule, far too high. The methods' agreement is therefore also counted without it. A value “on a cluster” is a hybrid's on the slab, corrected to the named method on a cluster that is cut from it, and so isn't independent of that hybrid's."}, {"for": ["none"], "about": "Plane-wave PAW DFT on slabs in the DFT code, with no zero-point terms. A learned potential proposed the structures, r²SCAN+rVV10 converged them, and any other method is a single point on those. This sort of step missed our check against measurements. Against 6 measured barriers to the desorption of H₂ from Si, Ge and diamond, and of HCl and HBr from Ge, with zero-point terms added and the lowest of our mechanisms for each, r²SCAN+rVV10 was off by 0.33 eV on average (15% of their mean size), and too high in 4. On the same structures the error was 0.34 eV (15%) in HSE06-D3(BJ), 0.43 eV (19%) in rev-vdW-DF2, 0.49 eV (21%) in RPBE. Of 8 differences over 0.3 eV between those cases, r²SCAN+rVV10 had the right sign in 8, and was off by 0.63 eV (39%) on average. Most of the references rest on desorption peaks with an assumed prefactor, and are uncertain by about 15%. The largest misses, on diamond, are each for one mechanism. RPBE has no dispersion term, so can put a state that dispersion binds, as it does a large adsorbed molecule, far too high. The methods' agreement is therefore also counted without it."}], "members": [{"member": "H", "r²SCAN+rVV10": 2.55, "HSE06-D3(BJ)": 2.64, "rev-vdW-DF2": 2.22, "RPBE": 2.29, "ωB97M-V on a cluster": 2.94}, {"member": "none", "r²SCAN+rVV10": 2.63, "HSE06-D3(BJ)": 2.76, "rev-vdW-DF2": 2.49, "RPBE": 2.57}], "agreement": {"margin": 0.03, "all methods but RPBE and ωB97M-V on a cluster": {"on_each_member's_sign": {"agree": 2, "disagree": 0}, "on_each_pair's_order": {"agree": 1, "disagree": 0}}, "all methods": {"on_each_member's_sign": {"agree": 2, "disagree": 0}, "on_each_pair's_order": {"agree": 1, "disagree": 0}}, "HSE06-D3(BJ) against r²SCAN+rVV10": {"on_each_member's_sign": {"agree": 2, "disagree": 0}, "on_each_pair's_order": {"agree": 1, "disagree": 0}, "mean_difference": 0.11, "mean_absolute_difference_as_percent_of_the_mean_size": 4.2, "mean_absolute_difference_in_changes_between_members_as_percent_of_their_mean_size": 50.0}, "rev-vdW-DF2 against r²SCAN+rVV10": {"on_each_member's_sign": {"agree": 2, "disagree": 0}, "on_each_pair's_order": {"agree": 1, "disagree": 0}, "mean_difference": -0.235, "mean_absolute_difference_as_percent_of_the_mean_size": 9.1, "mean_absolute_difference_in_changes_between_members_as_percent_of_their_mean_size": 237.5}, "RPBE against r²SCAN+rVV10": {"on_each_member's_sign": {"agree": 2, "disagree": 0}, "on_each_pair's_order": {"agree": 1, "disagree": 0}, "mean_difference": -0.16, "mean_absolute_difference_as_percent_of_the_mean_size": 6.2, "mean_absolute_difference_in_changes_between_members_as_percent_of_their_mean_size": 250.0}}}, {"quantity": "the largest rise on the whole way from the reactants to the products, any desorption included, in eV", "methods_and_checks": [{"for": ["H"], "about": "Plane-wave PAW DFT on slabs in the DFT code, with no zero-point terms. A learned potential proposed the structures, r²SCAN+rVV10 converged them, and any other method is a single point on those. This sort of step missed our check against measurements. Against 6 measured barriers to the desorption of H₂ from Si, Ge and diamond, and of HCl and HBr from Ge, with zero-point terms added and the lowest of our mechanisms for each, r²SCAN+rVV10 was off by 0.33 eV on average (15% of their mean size), and too high in 4. On the same structures the error was 0.34 eV (15%) in HSE06-D3(BJ), 0.43 eV (19%) in rev-vdW-DF2, 0.49 eV (21%) in RPBE. Of 8 differences over 0.3 eV between those cases, r²SCAN+rVV10 had the right sign in 8, and was off by 0.63 eV (39%) on average. Most of the references rest on desorption peaks with an assumed prefactor, and are uncertain by about 15%. The largest misses, on diamond, are each for one mechanism. RPBE has no dispersion term, so can put a state that dispersion binds, as it does a large adsorbed molecule, far too high. The methods' agreement is therefore also counted without it. A value “on a cluster” is a hybrid's on the slab, corrected to the named method on a cluster that is cut from it, and so isn't independent of that hybrid's."}, {"for": ["none"], "about": "Plane-wave PAW DFT on slabs in the DFT code, with no zero-point terms. A learned potential proposed the structures, r²SCAN+rVV10 converged them, and any other method is a single point on those. This sort of step missed our check against measurements. Against 6 measured barriers to the desorption of H₂ from Si, Ge and diamond, and of HCl and HBr from Ge, with zero-point terms added and the lowest of our mechanisms for each, r²SCAN+rVV10 was off by 0.33 eV on average (15% of their mean size), and too high in 4. On the same structures the error was 0.34 eV (15%) in HSE06-D3(BJ), 0.43 eV (19%) in rev-vdW-DF2, 0.49 eV (21%) in RPBE. Of 8 differences over 0.3 eV between those cases, r²SCAN+rVV10 had the right sign in 8, and was off by 0.63 eV (39%) on average. Most of the references rest on desorption peaks with an assumed prefactor, and are uncertain by about 15%. The largest misses, on diamond, are each for one mechanism. RPBE has no dispersion term, so can put a state that dispersion binds, as it does a large adsorbed molecule, far too high. The methods' agreement is therefore also counted without it."}], "members": [{"member": "H", "r²SCAN+rVV10": 2.55, "HSE06-D3(BJ)": 2.64, "rev-vdW-DF2": 2.22, "RPBE": 2.29, "ωB97M-V on a cluster": 2.94}, {"member": "none", "r²SCAN+rVV10": 2.63, "HSE06-D3(BJ)": 2.76, "rev-vdW-DF2": 2.49, "RPBE": 2.57}], "agreement": {"margin": 0.03, "all methods but RPBE and ωB97M-V on a cluster": {"on_each_member's_sign": {"agree": 2, "disagree": 0}, "on_each_pair's_order": {"agree": 1, "disagree": 0}}, "all methods": {"on_each_member's_sign": {"agree": 2, "disagree": 0}, "on_each_pair's_order": {"agree": 1, "disagree": 0}}, "HSE06-D3(BJ) against r²SCAN+rVV10": {"on_each_member's_sign": {"agree": 2, "disagree": 0}, "on_each_pair's_order": {"agree": 1, "disagree": 0}, "mean_difference": 0.11, "mean_absolute_difference_as_percent_of_the_mean_size": 4.2, "mean_absolute_difference_in_changes_between_members_as_percent_of_their_mean_size": 50.0}, "rev-vdW-DF2 against r²SCAN+rVV10": {"on_each_member's_sign": {"agree": 2, "disagree": 0}, "on_each_pair's_order": {"agree": 1, "disagree": 0}, "mean_difference": -0.235, "mean_absolute_difference_as_percent_of_the_mean_size": 9.1, "mean_absolute_difference_in_changes_between_members_as_percent_of_their_mean_size": 237.5}, "RPBE against r²SCAN+rVV10": {"on_each_member's_sign": {"agree": 2, "disagree": 0}, "on_each_pair's_order": {"agree": 1, "disagree": 0}, "mean_difference": -0.16, "mean_absolute_difference_as_percent_of_the_mean_size": 6.2, "mean_absolute_difference_in_changes_between_members_as_percent_of_their_mean_size": 250.0}}}, {"quantity": "the reaction energy, in eV", "methods_and_checks": [{"for": ["H"], "about": "Plane-wave PAW DFT on slabs in the DFT code, with no zero-point terms. A learned potential proposed the structures, r²SCAN+rVV10 converged them, and any other method is a single point on those. This sort of step missed our check against measurements. Against 6 measured barriers to the desorption of H₂ from Si, Ge and diamond, and of HCl and HBr from Ge, with zero-point terms added and the lowest of our mechanisms for each, r²SCAN+rVV10 was off by 0.33 eV on average (15% of their mean size), and too high in 4. On the same structures the error was 0.34 eV (15%) in HSE06-D3(BJ), 0.43 eV (19%) in rev-vdW-DF2, 0.49 eV (21%) in RPBE. Of 8 differences over 0.3 eV between those cases, r²SCAN+rVV10 had the right sign in 8, and was off by 0.63 eV (39%) on average. Most of the references rest on desorption peaks with an assumed prefactor, and are uncertain by about 15%. The largest misses, on diamond, are each for one mechanism. RPBE has no dispersion term, so can put a state that dispersion binds, as it does a large adsorbed molecule, far too high. The methods' agreement is therefore also counted without it. A value “on a cluster” is a hybrid's on the slab, corrected to the named method on a cluster that is cut from it, and so isn't independent of that hybrid's."}, {"for": ["none"], "about": "Plane-wave PAW DFT on slabs in the DFT code, with no zero-point terms. A learned potential proposed the structures, r²SCAN+rVV10 converged them, and any other method is a single point on those. This sort of step missed our check against measurements. Against 6 measured barriers to the desorption of H₂ from Si, Ge and diamond, and of HCl and HBr from Ge, with zero-point terms added and the lowest of our mechanisms for each, r²SCAN+rVV10 was off by 0.33 eV on average (15% of their mean size), and too high in 4. On the same structures the error was 0.34 eV (15%) in HSE06-D3(BJ), 0.43 eV (19%) in rev-vdW-DF2, 0.49 eV (21%) in RPBE. Of 8 differences over 0.3 eV between those cases, r²SCAN+rVV10 had the right sign in 8, and was off by 0.63 eV (39%) on average. Most of the references rest on desorption peaks with an assumed prefactor, and are uncertain by about 15%. The largest misses, on diamond, are each for one mechanism. RPBE has no dispersion term, so can put a state that dispersion binds, as it does a large adsorbed molecule, far too high. The methods' agreement is therefore also counted without it."}], "members": [{"member": "H", "r²SCAN+rVV10": 1.3, "HSE06-D3(BJ)": 1.32, "rev-vdW-DF2": 0.87, "RPBE": 0.6, "ωB97M-V on a cluster": 1.44}, {"member": "none", "r²SCAN+rVV10": 0.68, "HSE06-D3(BJ)": 0.61, "rev-vdW-DF2": 0.33, "RPBE": 0.0}], "agreement": {"margin": 0.03, "all methods but RPBE and ωB97M-V on a cluster": {"on_each_member's_sign": {"agree": 2, "disagree": 0}, "on_each_pair's_order": {"agree": 1, "disagree": 0}}, "all methods": {"on_each_member's_sign": {"agree": 1, "disagree": 0, "too_close_to_tell": 1}, "on_each_pair's_order": {"agree": 1, "disagree": 0}}, "HSE06-D3(BJ) against r²SCAN+rVV10": {"on_each_member's_sign": {"agree": 2, "disagree": 0}, "on_each_pair's_order": {"agree": 1, "disagree": 0}, "mean_difference": -0.025, "mean_absolute_difference_as_percent_of_the_mean_size": 4.5, "mean_absolute_difference_in_changes_between_members_as_percent_of_their_mean_size": 14.5}, "rev-vdW-DF2 against r²SCAN+rVV10": {"on_each_member's_sign": {"agree": 2, "disagree": 0}, "on_each_pair's_order": {"agree": 1, "disagree": 0}, "mean_difference": -0.39, "mean_absolute_difference_as_percent_of_the_mean_size": 39.4, "mean_absolute_difference_in_changes_between_members_as_percent_of_their_mean_size": 12.9}, "RPBE against r²SCAN+rVV10": {"on_each_member's_sign": {"agree": 1, "disagree": 0, "too_close_to_tell": 1}, "on_each_pair's_order": {"agree": 1, "disagree": 0}, "mean_difference": -0.69, "mean_absolute_difference_as_percent_of_the_mean_size": 69.7, "mean_absolute_difference_in_changes_between_members_as_percent_of_their_mean_size": 3.2}}}]}